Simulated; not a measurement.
{"formula": "C19H12ClN5O2S", "space_group": "P-1", "property": "electric field gradients and quadrupole couplings", "method": {"name": "r²SCAN+rVV10", "program": "dft", "known_error": "In our tests on 74 crystals, 83 quadrupole couplings of various elements lay typically 10% from the measured ones, and within 25% four times in five, though small ones can be far off."}, "notes": ["The gradients are for atoms at rest. Vzz is the tensor's principal value of largest size. A coupling is the size of eQVzz/h, for the isotope's tabulated quadrupole moment Q (Stone, IAEA, INDC(NDS)-0833, 2021). A site's number counts its element's sites in the structure's order.", "Our tests had no ²H, and no ¹⁴N in a molecule. Where water or a CH₃, NH₃ or NH₄ group turns, a measured coupling is an average, and can be far smaller."], "caution": "Some of these results are doubtful; see the notes after them.", "values": {"sites": {"C1": {"Vzz_1e21_V_per_m2": 2.89, "asymmetry": 0.05}, "C2": {"Vzz_1e21_V_per_m2": -1.3, "asymmetry": 0.57}, "C3": {"Vzz_1e21_V_per_m2": 2.18, "asymmetry": 0.63}, "C4": {"Vzz_1e21_V_per_m2": -1.43, "asymmetry": 0.23}, "C5": {"Vzz_1e21_V_per_m2": 2.03, "asymmetry": 0.24}, "C6": {"Vzz_1e21_V_per_m2": 2.42, "asymmetry": 0.23}, "C7": {"Vzz_1e21_V_per_m2": 3.88, "asymmetry": 0.25}, "C8": {"Vzz_1e21_V_per_m2": 3.08, "asymmetry": 0.11}, "C9": {"Vzz_1e21_V_per_m2": -3.41, "asymmetry": 0.56}, "C10": {"Vzz_1e21_V_per_m2": -4.79, "asymmetry": 0.97}, "C11": {"Vzz_1e21_V_per_m2": 2.12, "asymmetry": 0.31}, "C12": {"Vzz_1e21_V_per_m2": 2.38, "asymmetry": 0.27}, "C13": {"Vzz_1e21_V_per_m2": -3.56, "asymmetry": 0.62}, "C14": {"Vzz_1e21_V_per_m2": 2.51, "asymmetry": 0.25}, "C15": {"Vzz_1e21_V_per_m2": -3.61, "asymmetry": 0.35}, "C16": {"Vzz_1e21_V_per_m2": 3.15, "asymmetry": 0.13}, "C17": {"Vzz_1e21_V_per_m2": -2.54, "asymmetry": 0.19}, "C18": {"Vzz_1e21_V_per_m2": -2.34, "asymmetry": 0.68}, "C19": {"Vzz_1e21_V_per_m2": 2.01, "asymmetry": 0.36}, "H1": {"Vzz_1e21_V_per_m2": 2.84, "asymmetry": 0.04, "isotope": "2H", "quadrupole_coupling_size_MHz": 0.196, "highest_NQR_line_MHz": 0.149}, "H2": {"Vzz_1e21_V_per_m2": 2.85, "asymmetry": 0.07, "isotope": "2H", "quadrupole_coupling_size_MHz": 0.197, "highest_NQR_line_MHz": 0.152}, "H3": {"Vzz_1e21_V_per_m2": 2.92, "asymmetry": 0.07, "isotope": "2H", "quadrupole_coupling_size_MHz": 0.202, "highest_NQR_line_MHz": 0.155}, "H4": {"Vzz_1e21_V_per_m2": 2.55, "asymmetry": 0.04, "isotope": "2H", "quadrupole_coupling_size_MHz": 0.176, "highest_NQR_line_MHz": 0.134}, "H5": {"Vzz_1e21_V_per_m2": 2.93, "asymmetry": 0.04, "isotope": "2H", "quadrupole_coupling_size_MHz": 0.202, "highest_NQR_line_MHz": 0.154}, "H6": {"Vzz_1e21_V_per_m2": 2.7, "asymmetry": 0.05, "isotope": "2H", "quadrupole_coupling_size_MHz": 0.187, "highest_NQR_line_MHz": 0.143}, "H7": {"Vzz_1e21_V_per_m2": 2.67, "asymmetry": 0.04, "isotope": "2H", "quadrupole_coupling_size_MHz": 0.184, "highest_NQR_line_MHz": 0.14}, "H8": {"Vzz_1e21_V_per_m2": 2.87, "asymmetry": 0.06, "isotope": "2H", "quadrupole_coupling_size_MHz": 0.199, "highest_NQR_line_MHz": 0.152}, "H9": {"Vzz_1e21_V_per_m2": 2.72, "asymmetry": 0.12, "isotope": "2H", "quadrupole_coupling_size_MHz": 0.188, "highest_NQR_line_MHz": 0.147}, "H10": {"Vzz_1e21_V_per_m2": 2.89, "asymmetry": 0.09, "isotope": "2H", "quadrupole_coupling_size_MHz": 0.2, "highest_NQR_line_MHz": 0.154}, "H11": {"Vzz_1e21_V_per_m2": 2.89, "asymmetry": 0.06, "isotope": "2H", "quadrupole_coupling_size_MHz": 0.2, "highest_NQR_line_MHz": 0.153}, "H12": {"Vzz_1e21_V_per_m2": 2.75, "asymmetry": 0.08, "isotope": "2H", "quadrupole_coupling_size_MHz": 0.19, "highest_NQR_line_MHz": 0.146}, "O1": {"Vzz_1e21_V_per_m2": 17.0, "asymmetry": 0.96, "isotope": "17O", "quadrupole_coupling_size_MHz": 10.5, "highest_NQR_line_MHz": 2.81}, "O2": {"Vzz_1e21_V_per_m2": 16.4, "asymmetry": 0.85, "isotope": "17O", "quadrupole_coupling_size_MHz": 10.1, "highest_NQR_line_MHz": 2.75}, "N1": {"Vzz_1e21_V_per_m2": -8.99, "asymmetry": 0.05, "isotope": "14N", "quadrupole_coupling_size_MHz": 4.44, "highest_NQR_line_MHz": 3.38}, "N2": {"Vzz_1e21_V_per_m2": -7.56, "asymmetry": 0.2, "isotope": "14N", "quadrupole_coupling_size_MHz": 3.74, "highest_NQR_line_MHz": 2.99}, "N3": {"Vzz_1e21_V_per_m2": -6.6, "asymmetry": 0.42, "isotope": "14N", "quadrupole_coupling_size_MHz": 3.26, "highest_NQR_line_MHz": 2.79}, "N4": {"Vzz_1e21_V_per_m2": -8.01, "asymmetry": 0.02, "isotope": "14N", "quadrupole_coupling_size_MHz": 3.96, "highest_NQR_line_MHz": 2.99}, "N5": {"Vzz_1e21_V_per_m2": -8.85, "asymmetry": 0.96, "isotope": "14N", "quadrupole_coupling_size_MHz": 4.37, "highest_NQR_line_MHz": 4.32}, "S": {"Vzz_1e21_V_per_m2": 15.8, "asymmetry": 0.61, "isotope": "33S", "quadrupole_coupling_size_MHz": 26.5, "highest_NQR_line_MHz": 14.1}, "Cl": {"Vzz_1e21_V_per_m2": 34.8, "asymmetry": 0.08, "Vzz_axis": "towards a neighbouring C", "isotope": "35Cl", "quadrupole_coupling_size_MHz": 68.7, "highest_NQR_line_MHz": 34.4}}}, "structure": {"cell": {"a": 7.647, "b": 8.501, "c": 13.959, "alpha": 96.68, "beta": 90.83, "gamma": 112.25}, "sites": [["C", "2i", 0.0224, 0.0101, 0.2944], ["C", "2i", 0.0492, 0.8643, 0.8476], ["C", "2i", 0.0407, 0.1533, 0.2489], ["C", "2i", 0.0458, 0.7895, 0.9952], ["C", "2i", 0.1122, 0.4521, 0.7532], ["C", "2i", 0.113, 0.0281, 0.3843], ["C", "2i", 0.1656, 0.4131, 0.9238], ["C", "2i", 0.1582, 0.3154, 0.2948], ["C", "2i", 0.18, 0.5504, 0.681], ["C", "2i", 0.2045, 0.6862, 0.5516], ["C", "2i", 0.225, 0.5027, 0.8413], ["C", "2i", 0.2193, 0.9891, 0.8873], ["C", "2i", 0.2242, 0.1914, 0.4293], ["C", "2i", 0.2499, 0.3352, 0.3843], ["C", "2i", 0.3469, 0.6964, 0.6939], ["C", "2i", 0.397, 0.6455, 0.852], ["C", "2i", 0.4205, 0.1161, 0.7542], ["C", "2i", 0.3978, 0.6614, 0.1592], ["C", "2i", 0.4607, 0.7465, 0.7782], ["H", "2i", 0.0226, 0.6559, 0.2543], ["H", "2i", 0.0609, 0.1174, 0.7413], ["H", "2i", 0.0976, 0.9163, 0.4187], ["H", "2i", 0.119, 0.765, 0.5562], ["H", "2i", 0.1776, 0.4279, 0.2605], ["H", "2i", 0.2648, 0.4575, 0.9873], ["H", "2i", 0.241, 0.6603, 0.478], ["H", "2i", 0.3426, 0.4611, 0.4183], ["H", "2i", 0.283, 0.5397, 0.1367], ["H", "2i", 0.3518, 0.0146, 0.6962], ["H", "2i", 0.4079, 0.142, 0.2139], ["H", "2i", 0.4791, 0.6791, 0.9206], ["O", "2i", 0.1038, 0.5289, 0.5889], ["O", "2i", 0.375, 0.7738, 0.6126], ["N", "2i", -0.0038, 0.7134, 0.077], ["N", "2i", 0.0442, 0.2487, 0.0904], ["N", "2i", 0.3611, 0.1149, 0.8452], ["N", "2i", 0.4289, 0.7435, 0.2511], ["N", "2i", 0.48, 0.2589, 0.902], ["S", "2i", 0.2586, 0.966, 0.0054], ["Cl", "2i", 0.3339, 0.2178, 0.5431]], "relaxed_in": "r²SCAN+rVV10", "starting_structure": "a measured one from the Crystallography Open Database"}, "ground_state": {"method": "r²SCAN+rVV10", "program": "dft", "energy_above_hull_meV_per_atom": 327, "magnetic_order": "none"}, "notes_on_the_results": {"notes": ["By Löwdin's projections, Cl's p orbital along the axis of Vzz holds 1.27 electrons, and the two across it 1.94 each on average. These counts move charge from anions to cations, so they compare only between sites with like neighbours, and to about 0.03 electron. In our tests such counts followed large changes of a gradient, but not always those of about 10%.", "Where the asymmetry is near 1, Vzz's sign and axis say little.", "The remaining notes are on the crystal's structure and ground state.", "Its volume ends 8% smaller than in the measured structure from which it began. The calculation leaves out thermal and zero-point expansion.", "In our tests on crystals of molecules, so narrow a gap in r²SCAN+rVV10 was typically 25 to 40% narrower than HSE06's, which may itself be too narrow."]}, "run_times": {"this_property": ["r²SCAN+rVV10 single point with electric field gradients (80 atoms, 60 k-points): 54 s on 16 vCPUs (Intel Xeon).", "r²SCAN+rVV10 single point (80 atoms, 60 k-points): 64 s on 16 vCPUs (Intel Xeon).", "Together these used 31 vCPU-minutes."]}}